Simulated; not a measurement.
{"molecule": "ZrF4(NCMe)", "what": "The cross section and rate for the ionisation of (acetonitrile)tetrafluorozirconium by electrons, with its polarisability, in the gas", "formula": "C2H3F4NZr", "ligands": {"NCMe": "acetonitrile"}, "about": "Each species is calculated as one molecule in vacuum, in its lowest form found. Molecules are chosen to fill series, and some have never been made.", "series": ["The ions of MF4(NCMe), in the gas", "The ions of Zr(NCMe)X4, in the gas", "The ions of ZrF4L (L neutral), in the gas"], "method": {"structure": "The lowest form found of the neutral, a singlet, from starts that the learned potential OrbMol-v2 proposed. It was relaxed in ωB97X-D3(BJ), in PySCF.", "cross_section": "The binary-encounter-Bethe (BEB) model of Kim and Rudd (Phys. Rev. A 50, 3954), a formula with no fitted constant, on the binding and kinetic energies of Hartree–Fock orbitals from PySCF 2.15.1. Those are in def2-TZVP. The level with the largest share (57%) of the orbital that ωB97X-D3(BJ)'s ion lacks is moved to ωB97M-V's vertical ionisation energy, as is any that lies above that, and the others keep Hartree–Fock's energies, which are often too deep. The rates depend strongly on those levels, so they're rougher than the peak. It's the total over all the ions that a collision gives, but leaves out excitation followed by autoionisation. Orbitals of like energies are listed together. Atoms beyond Ne have that basis uncontracted, and SBKJC core potentials, after Huo and Kim (Chem. Phys. Lett. 319, 576). Ionisation from those cores is left out.", "on_G₀W₀'s_levels": "The same sum, on ωB97X-D3(BJ)'s orbitals in that basis, with their binding energies from PySCF's G₀W₀ (density-fitted, by analytic continuation), and with no level moved. Each estimates a band of the photoelectron spectrum, without spin–orbit coupling, though beyond about 20 eV a real band often breaks up into satellites. Levels that DFT puts deeper than 40 eV only keep DFT's energies, and are marked so. A level's make-up is Löwdin's, in the free atoms' orbitals.", "dipole_and_polarisability": "ωB97M-V without its VV10 term, in PySCF, with all electrons in x2c-TZVPPall and diffuse functions. The polarisability is the electronic part alone, from the dipole in small static fields."}, "checks_against_measurements": ["On 1 measured peak cross section of a transition metal's compound, BEB on Hartree–Fock's levels is off by 0.30 Å² (2.0%), but that is too few to judge. BEB on G₀W₀'s levels is off by 9.7%.", "The rates, and the cross sections away from the peak, aren't checked.", "On 23 measured first photoelectron bands of transition metals' compounds (mostly closed shells), G₀W₀ is off by a mean of 0.25 eV (2.6%) and at most 0.7 eV, which passes the limit of 5% that was set beforehand. Their deeper levels aren't checked.", "On 16 measured polarisabilities (of hydrides, halides, three metallocenes and OsO4), ωB97M-V is off by a mean of 0.31 Å³ (3.6%), which passes the limit of 6% that was set beforehand, as do its trends. It had no case like this one, so this counts as unchecked."], "doubts": ["Some of these results are doubtful; see the notes after them."], "vertical_ionisation_energy_eV": {"ωB97M-V": 13.33, "PBE0-D3(BJ)": 12.63, "r²SCAN-D4": 11.99, "B2GP-PLYP-D3(BJ)": 13.49, "CCSD(T)": 13.77}, "Hartree–Fock_orbitals_[binding_eV,kinetic_eV,electrons]": [[14.5, 40.5, 4, "moved to the ionisation energy"], [16.3, 82.8, 12], [16.7, 82.4, 2], [17.5, 76.8, 10], [18.4, 27.5, 4], [18.6, 52.1, 2], [20.6, 43.4, 2], [29.6, 38.5, 2], [35.3, 61.1, 2], [39.4, 89.5, 6], [41.4, 105.8, 2], [44.8, 59.2, 6], [70.5, 27.8, 2], [308.6, 435.8, 4], [425.4, 602.0, 2], [714.2, 1013.4, 8]], "BEB_cross_section_Å²": {"15 eV": 0.194, "20 eV": 1.73, "30 eV": 5.7, "50 eV": 9.89, "70 eV": 11.6, "100 eV": 12.4, "200 eV": 11.1, "500 eV": 7.18, "1000 eV": 4.54}, "its_peak": {"eV": 106, "Å²": 12.4}, "BEB_rate_coefficient_for_Maxwellian_electrons_m³_per_s": {"kT = 2 eV": {"value": 3.8e-17, "with_the_methods'_highest_and_lowest_ionisation_energies": [3.2e-17, 6.9e-17]}, "kT = 3 eV": {"value": 6e-16, "with_the_methods'_highest_and_lowest_ionisation_energies": [5.5e-16, 8.4e-16]}, "kT = 5 eV": {"value": 6.7e-15, "with_the_methods'_highest_and_lowest_ionisation_energies": [6.4e-15, 8.1e-15]}, "kT = 10 eV": {"value": 5.3e-14, "with_the_methods'_highest_and_lowest_ionisation_energies": [5.2e-14, 5.8e-14]}}, "on_G₀W₀'s_levels": {"G₀W₀_levels_[binding_eV,kinetic_eV,electrons,make-up]": [[13.8, 75.9, 4, "76% F 2p"], [14.1, 82.7, 8, "91% F 2p"], [14.2, 59.0, 4, "43% F 2p, 29% N 2p"], [14.5, 84.6, 2, "89% F 2p"], [15.1, 69.1, 4, "74% F 2p"], [15.3, 78.7, 6, "84% F 2p"], [16.5, 52.2, 2, "46% N 2p"], [17.4, 27.9, 4, "63% C 2p, 25% H 1s"], [18.9, 42.0, 2, "48% C 2p"], [26.4, 40.0, 2, "47% C 2s, 24% C 2p"], [30.3, 62.0, 2, "42% N 2s, 29% C 2s"], [34.2, 102.6, 6, "78% F 2s"], [35.3, 107.0, 2, "89% F 2s"], [39.6, 47.1, 6, "82% Zr 4p"], [61.9, 27.8, 2, "97% Zr 4s", "DFT's"], [282.3, 435.3, 4, "99% C 1s", "DFT's"], [393.9, 601.3, 2, "99% N 1s", "DFT's"], [672.6, 1012.9, 8, "100% F 1s", "DFT's"]], "BEB_cross_section_Å²": {"15 eV": 0.282, "20 eV": 2.84, "30 eV": 7.36, "50 eV": 12.1, "70 eV": 13.9, "100 eV": 14.6, "200 eV": 12.9, "500 eV": 8.25, "1000 eV": 5.19}, "its_peak": {"eV": 102, "Å²": 14.6}, "BEB_rate_coefficient_for_Maxwellian_electrons_m³_per_s": {"kT = 2 eV": 6.3e-17, "kT = 3 eV": 9.5e-16, "kT = 5 eV": 9.8e-15, "kT = 10 eV": 7e-14}, "agreement": "Its first level, at 13.75 eV, is 3% above ωB97M-V's vertical ionisation energy without its spin–orbit shift. Its peak is 18% above that on Hartree–Fock's levels, and its rate at kT = 3 eV is 59% above theirs."}, "in_ωB97M-V": {"dipole_moment_D": 8.75, "mean_polarisability_Å³": 9.76}, "atoms_in_ωB97X-D3(BJ)_Å": "Zr 0.000 0.000 0.000; F -1.643 -0.901 -0.412; F -0.166 1.517 -1.150; F 1.616 -0.762 -0.701; F 0.107 0.892 1.696; C 0.431 -3.967 3.079; C 0.310 -2.828 2.180; N 0.215 -1.934 1.475; H 0.087 -3.680 4.073; H 1.474 -4.280 3.129; H -0.180 -4.790 2.705", "notes_on_the_results": {"doubts": ["ωB97M-V is 0.45 eV from CCSD(T) for the vertical ionisation energy, so the main value is unsure."]}, "run_times": ["ωB97X-D3(BJ) relaxations of a neutral species, with its vibrations, and its single points in four functionals and with spin–orbit coupling, and its ions at that structure, its Hartree–Fock orbitals and its dipole in small fields, in PySCF (11 atoms): 684 s on 8 vCPUs (AMD EPYC).", "ωB97X-D3(BJ) single points of a neutral and its cation, with the neutral's Hartree–Fock orbitals and G0W0 levels, in PySCF (11 atoms): 125 s on 8 vCPUs (AMD EPYC)."]}